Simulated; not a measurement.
{"formula": "SrLaAsSe", "space_group": "R3m", "property": "point defect", "of": {"defect": "N on Se's site"}, "method": {"name": "HSE06 supercell at one k-point, with the atoms held where r²SCAN+rVV10 left them after a search in PBEsol, and corrected for its size", "program": "VASP 6.6.1, with our DFT code for the band gap and the permittivities, and pydefect 0.10.1 for the correction"}, "notes": ["Charges from +1 to −1 were calculated, in a supercell of 48 atoms whose images lie 11.7 Å apart. There, at one mean-value k-point, away from Γ, VASP relaxed ten defect structures with PBEsol, and then, with r²SCAN+rVV10, the best at each charge that the defect held. A relaxation stops, often at its first step in the second functional, once it is predicted to gain under 4 meV more in the first or 8 meV in the second, and that gain is counted. One that runs out of steps may have up to 50 meV left. The size correction (after Kumagai and Oba) uses a static permittivity of 14.8 to 19.6 by axis.", "Only the nearest neighbours are listed, so longer bonds may be left out.", "A shallow level's depth isn't the hybrid's own, since the model takes its mass and permittivity from the study in r²SCAN.", "The remaining notes are on the crystal's structure and ground state.", "The gap in r²SCAN+rVV10 is typically 20 to 30% too narrow, by our tests."], "caution": "Some of these results are doubtful; see the notes after them.", "values": {"host_band_gap_eV": 1.36, "stable_charges": [0, -1], "transition_levels": [{"charges": "0/-1", "above_valence_band_eV": 0.03, "below_conduction_band_eV": 1.33, "kind": "shallow acceptor"}]}, "structure": {"cell": {"a": 4.402, "c": 21.583}, "sites": [["Sr", "3a", 0, 0, 0], ["La", "3a", 0, 0, 0.4933], ["As", "3a", 0, 0, 0.753], ["Se", "3a", 0, 0, 0.2456]], "relaxed_in": "r²SCAN+rVV10", "starting_structure": "a calculated one from the Alexandria database"}, "ground_state": {"method": "r²SCAN+rVV10", "program": "our DFT code", "energy_above_hull_meV_per_atom": 65, "magnetic_order": "none"}, "notes_on_the_results": {"notes": ["VASP then ran HSE06 on two of the defect's structures and on the perfect cell, with the atoms held. Those are the states that were stable in r²SCAN or might become so, and the hybrid hasn't tested any other charge. The valence-band top is the perfect cell's highest level, moved by r²SCAN's step from its k-point to the true top, and the gap of 1.4 eV is HSE06's by our DFT code.", "As the Fermi level rises through the gap, the defect's charge goes from 0 to −1. (0/−1) is shallow: no deeper state of its hole was found, and a hydrogen-like model with a calculated band mass of 0.79 free-electron masses binds it by roughly 0.034 eV. No positive state was found to be stable in the gap.", "Counting from the valence-band top, the study from r²SCAN+rVV10's energies, in the same gap, has (0/−1) shallow, about 0.034 eV from the valence-band top by a hydrogen-like model.", "At a charge of −1, it has 3 La at 2.38 Å, where Se had 3 La at 3.14 Å and 3 Sr at 3.17 Å (of which 3 Sr are now 3.74 Å away), and lies 0.8 Å off the site.", "In HSE06 some of the charge is in a band at a charge of 0, so that state is left out.", "Much of the conduction-band bottom lies on La, whose 4f levels r²SCAN+rVV10 misplaces, so the defect's levels are less sure than usual.", "These further numbers aren't settled. A state at a charge of 0 isn't counted, since some of the charge is in a band. If it is counted, then by HSE06's own states, at 0 and −1, (0/−1) lies 0.20 eV above the valence-band top. The energy of so spread a hole depends on the cell. At its one k-point, the perfect crystal's highest filled level lies 0.14 eV below the valence-band top, and the hole gains up to 0.09 eV by exchange with itself."], "on_the_method": {"known_error": "Only two deep acceptors' levels were checked, which were 0.06 and 0.13 eV deeper than measured."}}, "run_times": {"this_property": ["Our DFT code, r²SCAN single point, 2 runs (4 atoms): 5 s (108 k-points) and 9 s (338 k-points) on 4 vCPUs (AMD EPYC).", "Our DFT code, r²SCAN single point with band energies, 3 runs (4 atoms): from 5 s (108 k-points, bands at 8 k-points) to 11 s (108 k-points, bands at 69 k-points) on 4 vCPUs (AMD EPYC), summing to 24 s.", "Our DFT code, HSE06 single point (4 atoms, 108 k-points): 16 s on 16 vCPUs (AMD EPYC).", "Our DFT code, r²SCAN DFPT Γ-point phonons, permittivity and Born charges with their ground state (4 atoms, 196 k-points, further k-points of its own for the field's response): 23 s on 16 vCPUs (AMD EPYC).", "pydefect, finite-size charge corrections, 10 runs: 2 to 3 s each on 4 vCPUs, summing to 23 s.", "Its runs, timed or not, include those on the perfect crystal, and the semilocal search for the defect's structures."]}}